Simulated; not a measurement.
{"material": "amorphous Zr₅₈Hf₂₇La₁₅ oxynitride with 28% N", "nominal_atomic_percent": {"Hf": 10.04, "La": 5.58, "N": 17.59, "O": 45.22, "Zr": 21.57}, "how_its_cells_were_made": "The learned potential PET-MAD-S 1.6 cooled 6 melts of about 100 atoms (starting temperature 4200 to 4500 K) at 91 to 290 K/ps, with its pressure corrected to DFT's, to 45% of their starting temperature, and then to 300 K in a few ps. VASP, in r²SCAN+rVV10 without spin, then relaxed each glass's atoms and volume at 0 K. Springs kept the hot anions from pairing. So fast a quench leaves more disorder than a real glass has, and the composition may really crystallise or unmix.", "cell": "Number 1 of 6. One cell's values scatter about the glass's.", "atoms_in_the_cell": {"Hf": 10, "La": 6, "N": 18, "O": 46, "Zr": 22}, "structure": {"method": "A learned potential's quench, last relaxed in r²SCAN+rVV10 by our DFT code.", "cubic_cell_side_angstrom": 11.13, "positions_angstrom": {"Hf": [[0.94, 3.89, 9.97], [8.55, 8.14, 1.72], [7.09, 1.3, 7.17], [3.13, 7.12, 2.09], [9.87, 10.77, 2.37], [2.33, 4.65, 4.5], [1.0, 1.8, 1.66], [8.85, 7.32, 7.06], [4.96, 0.9, 10.13], [9.89, 10.06, 6.08]], "La": [[3.64, 10.48, 2.48], [9.94, 2.4, 4.19], [3.68, 8.78, 10.06], [3.93, 3.78, 7.3], [9.17, 2.14, 0.11], [8.34, 9.89, 9.53]], "N": [[9.95, 7.79, 5.32], [1.5, 6.82, 6.21], [3.43, 9.51, 7.27], [4.1, 6.71, 8.0], [8.25, 10.1, 1.11], [1.19, 9.03, 9.78], [0.17, 5.4, 4.26], [0.27, 10.89, 0.88], [6.7, 1.7, 11.12], [7.21, 4.92, 4.06], [9.36, 5.96, 2.09], [7.61, 7.7, 3.58], [1.05, 6.99, 2.09], [6.18, 0.02, 5.8], [9.9, 8.97, 7.93], [8.02, 4.34, 0.11], [2.7, 8.92, 1.12], [6.04, 0.18, 8.59]], "O": [[0.78, 9.56, 6.1], [10.93, 3.58, 8.28], [0.66, 2.06, 10.7], [1.69, 3.92, 6.28], [4.65, 2.92, 9.63], [5.92, 10.22, 3.09], [8.72, 0.17, 7.34], [0.14, 0.86, 3.25], [5.74, 5.43, 10.17], [10.54, 3.13, 1.78], [2.79, 8.0, 4.0], [5.16, 4.08, 1.18], [3.08, 5.15, 2.71], [7.7, 9.0, 6.52], [3.13, 0.14, 4.67], [10.96, 5.16, 10.95], [5.23, 1.63, 2.92], [5.16, 10.64, 0.47], [8.13, 2.47, 8.8], [3.63, 1.5, 6.79], [1.56, 3.23, 3.14], [7.38, 6.97, 0.56], [8.65, 2.64, 6.23], [6.94, 6.4, 6.45], [5.99, 2.71, 6.07], [1.0, 0.77, 8.02], [6.31, 4.41, 7.91], [3.05, 0.13, 9.94], [5.34, 8.35, 5.38], [8.2, 6.6, 8.93], [6.14, 8.56, 8.89], [8.92, 10.47, 4.31], [4.11, 5.69, 5.3], [3.48, 6.63, 0.1], [10.0, 0.55, 9.54], [9.83, 7.95, 0.02], [10.71, 0.92, 5.93], [2.27, 3.88, 0.55], [10.41, 8.84, 2.6], [2.53, 4.57, 9.09], [10.78, 6.46, 8.18], [3.79, 3.18, 4.45], [8.54, 1.33, 2.4], [9.25, 5.27, 6.19], [5.25, 6.6, 2.49], [2.96, 1.44, 1.56]], "Zr": [[0.66, 8.71, 0.78], [2.3, 11.1, 6.54], [6.72, 0.42, 1.62], [0.18, 5.22, 6.66], [7.07, 9.54, 4.55], [1.03, 0.04, 9.95], [3.44, 7.54, 6.26], [0.64, 8.24, 7.92], [10.18, 1.68, 7.78], [0.22, 5.12, 2.08], [5.56, 9.72, 7.26], [6.69, 3.51, 9.86], [4.77, 1.36, 4.96], [6.87, 5.31, 1.61], [9.13, 6.07, 10.64], [3.85, 4.81, 10.68], [3.79, 3.13, 2.36], [9.02, 6.17, 4.09], [0.68, 7.6, 4.31], [6.03, 6.5, 8.46], [7.38, 4.29, 6.12], [5.84, 6.57, 4.39]]}}, "density": {"method": "The volume that VASP's r²SCAN+rVV10 gave after the learned potential's quench.", "known_error": "It was 4% from the measured density (root mean square) in 45 oxide glasses and dense films.", "g_per_cm3": 6.76}, "thermal_conductivity": {"method": "Calculated by the harmonic theory of Allen and Feldman, in r²SCAN+rVV10 without spin, by our plane-wave PAW DFT code. That relaxed the cell's atoms again at its volume, to 0.003 eV/Å, and found its force constants by perturbation theory, at 500 eV and Γ. They were interpolated to 4×4×4 wavevectors, with the long-ranged forces of the Born charges. A mode's diffusivity sums its couplings to the others by the heat flux, and we gave that sum's delta function a Gaussian's standard deviation of 1.1 meV, which is four spacings of the lower half of the modes. The modes have Bose–Einstein statistics, and the structure is frozen at every temperature. Anharmonicity, the long free paths of sound waves, any electrons' heat and a film's interfaces are left out.", "known_error": "It usually reads low, and it failed its check on films. For about 55 bulk oxide glasses at room temperature, it gave a median 0.8 of the measured value, and 0.65 to 1.1 for eight in ten. About a quarter of those were measured as diffusivities, which we multiplied by our own heat capacities. For 19 oxide and nitride films the median was 0.8 too, but that range was 0.5 to 1.6, and it predicted the changes between one laboratory's films no better than assuming none. In–Zn and In–Ga–Zn oxides read 0.45 to 0.75, and no oxide of Hf or Zr could be checked. Other temperatures are nearly unchecked, and the cold values can be much lower still, as Si₃N₄'s was at 100 K.", "at_300_k_w_per_m_k": 0.821, "along_x_y_and_z_at_300_k_w_per_m_k": [0.866, 0.793, 0.804], "by_temperature_w_per_m_k": {"100 K": 0.406, "150 K": 0.563, "200 K": 0.68, "250 K": 0.763, "300 K": 0.821, "400 K": 0.893, "500 K": 0.932, "600 K": 0.956}}, "dielectric_response": {"method": "Perturbation theory in r²SCAN+rVV10 by our DFT code, on a shifted 2×2×2 mesh, with the ions' part from the harmonic modes at Γ. One soft mode can dominate that part in a cell.", "known_error": "These weren't themselves checked against measurements. In 356 oxide cells both constants were a median 2% above those of a method in VASP, whose static constant erred by about 25% against measured oxides. That one was 1.6 to 1.8 times too high for five of nine films with much La or Zr, and only 0.4 to 0.6 of the four highest measured constants, those of Nb₂O₅, SrTa₂O₆, LaLuO₃ and a bismuth borate.", "electronic_dielectric_constant": 5.51, "static_dielectric_constant": 36.2, "mean_born_charges_e": {"Hf": 4.86, "La": 4.36, "N": -3.32, "O": -2.72, "Zr": 5.01}}, "notes_on_the_results": {"remarks": ["1 of the 6 melts showed Bragg peaks at first, and ended amorphous only when cooled again, faster."]}, "run_times": ["r²SCAN+rVV10 relaxation, perturbation theory with a field and Allen–Feldman sums in our DFT code (102 atoms): 699 s on 16 vCPUs (AMD EPYC)."]}